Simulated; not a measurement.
{"formula": "AmI2", "space_group": "P2_1/c", "property": "electric field gradients and quadrupole couplings", "method": {"name": "r²SCAN+rVV10", "program": "dft", "known_error": "In our tests on 74 crystals, none a known magnet or with a U, 83 quadrupole couplings lay typically 10% from the measured ones, but small ones can be far off, and in four salts with nearly degenerate d orbitals Fe's Mössbauer splittings were mostly 1.6 to 3 times too large."}, "notes": ["The gradients are for atoms at rest. Vzz is the tensor's principal value of largest size. A coupling is the size of eQVzz/h, for the isotope's tabulated quadrupole moment Q (Stone, IAEA, INDC(NDS)-0833, 2021). A site's number counts its element's sites in the structure's order.", "Spin–orbit coupling is left out, which can move the gradients at and beside Am and I. In our tests it moved some heavy elements' by next to nothing, and Bi's in Bi₂Se₃ by over half.", "The gradients are those of the magnetic state, whose order, uneven filling of the orbitals or slight distortion can give a site a gradient or an asymmetry that the structure's symmetry forbids. Where it makes a site's atoms differ, the largest is given. An NQR line leaves out the hyperfine field of that order, which would split it.", "The remaining notes are on the crystal's structure and ground state.", "Nearly all the compounds of Am from which the hull is built are copies of like elements' compounds, so a missing competing phase is likelier than usual.", "In our tests against measurement, r²SCAN bound trivalent americium too weakly, by about 0.8 eV for each Am atom, and tetravalent by 0.4. So it can make americium divalent where it really isn't.", "r²SCAN puts the filled 5f levels of americium too high and the empty ones too low, so the real gap may be much wider than r²SCAN's, as it was by 1.5 to 2 eV in our tests of three dioxides.", "The ground state's two gaps alone don't show whether spin–orbit coupling has inverted the bands.", "With spin–orbit coupling a gap in r²SCAN+rVV10 is usually too narrow, unless the bands are inverted, so it needn't be nearer the real one than the gap without.", "r²SCAN+rVV10 can choose the wrong magnetic order, or give one to a crystal that really has none."], "caution": "The crystal's structure or ground state is in some doubt; see the notes after the results.", "structure": {"cell": {"a": 7.389, "b": 8.207, "c": 7.779, "beta": 97.52}, "sites": [["Am", "4e", 0.2069, 0.0558, 0.3082], ["I", "4e", 0.0865, 0.7241, 0.5025], ["I", "4e", 0.3993, 0.1068, 0.717]], "relaxed_in": "r²SCAN+rVV10", "starting_structure": "a measured one from the Crystallography Open Database"}, "values": {"sites": {"Am": {"Vzz_1e21_V_per_m2": null}, "I1": {"Vzz_1e21_V_per_m2": 8.27, "asymmetry": 0.17, "Vzz_axis": "at 26° to its shortest bond (to Am)", "isotope": "127I", "quadrupole_coupling_size_MHz": 138, "highest_NQR_line_MHz": 41.0}, "I2": {"Vzz_1e21_V_per_m2": -11.5, "asymmetry": 0.7, "Vzz_axis": "at 71° to its shortest bond (to Am)", "isotope": "127I", "quadrupole_coupling_size_MHz": 191, "highest_NQR_line_MHz": 53.2}}}, "ground_state": {"method": "r²SCAN+rVV10", "program": "dft", "energy_above_hull_meV_per_atom": 0, "magnetic_order": "ferromagnetic"}, "notes_on_the_results": {"notes": ["In 10²¹ V/m², Vzz comes out as −8.95 (asymmetry 0.47) at Am. That isn't given as a value, since the f shell may be partly filled, and this calculation can't be relied on for which of its orbitals are filled.", "By Löwdin's projections, I1's p orbital along the axis of Vzz holds 1.71 electrons, and the two across it 1.75 each on average; I2's p orbital along the axis of Vzz holds 1.81 electrons, and the two across it 1.73 each on average. These counts move charge from anions to cations, so they compare only between sites with like neighbours, and to about 0.03 electron. In our tests an imbalance of under 0.2 electron followed the gradient poorly.", "The remaining notes are on the crystal's structure and ground state.", "Its volume ends 6% smaller than in the measured structure from which it began, which is beyond the usual error.", "The gap depends on the magnetic order: on the k-points of the final runs in r²SCAN+rVV10, an order with opposed spins at +4.2 meV per Am has a gap about 0.3 eV wider than the given order's."]}, "run_times": {"this_property": ["r²SCAN+rVV10 single point with electric field gradients (12 atoms, 128 k-points, spin-polarised): 83 s on 16 vCPUs (AMD EPYC).", "r²SCAN+rVV10 single point (12 atoms, 128 k-points, spin-polarised): 77 s on 16 vCPUs (AMD EPYC).", "Together these used 43 vCPU-minutes."]}}